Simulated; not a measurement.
{"formula": "Cu2NiTi3(PO4)6", "space_group": "P1", "property": "magnetic ground state among collinear orders", "method": {"name": "r²SCAN+U (U = 2.4 eV on Ni and 1.4 eV on Ti)", "program": "dft", "known_error": "On oxides and halides with a U in our tests, it told rightly whether a magnet has a net moment or is an antiferromagnet in 158 of 184, missed measured ordered moments by 0.3 μB on average, and gave an order to 10 of 11 that really have none. Its competing phases and elements may have used any of our builds. Put on one zero, their energies agreed within 0.13 meV per atom in nine of ten, but about one magnetic run in fifty ended in another state."}, "notes": ["The moments are spins alone, and a site's is that within a sphere whose radius is about 0.4 of its atom's shortest bond.", "A label such as Cu1 counts that element's sites, in the structure's order.", "r²SCAN binds monovalent Cu in oxides too weakly against divalent Cu and the metal, by about 0.1 eV for each Cu atom in our test against measurement. So it makes Cu₂O unstable against CuO and Cu, though the real one is stable."], "caution": "Some of these results are doubtful; see the notes after them.", "structure": {"cell": {"a": 8.308, "b": 8.317, "c": 8.567, "alpha": 118.23, "beta": 92.03, "gamma": 118.4}, "sites": [["Cu", "1a", 0, 0, 0], ["Cu", "1a", 0.4965, 0.9941, 0.4913], ["Ni", "1a", 0.8608, 0.2757, 0.1366], ["Ti", "1a", 0.1355, 0.7024, 0.8448], ["Ti", "1a", 0.3549, 0.2829, 0.6409], ["Ti", "1a", 0.6388, 0.698, 0.3423], ["P", "1a", 0.045, 0.781, 0.2402], ["P", "1a", 0.2521, 0.5122, 0.4581], ["P", "1a", 0.4444, 0.1991, 0.9589], ["P", "1a", 0.5529, 0.78, 0.0263], ["P", "1a", 0.7451, 0.4655, 0.5227], ["P", "1a", 0.9494, 0.1954, 0.7396], ["O", "1a", 0.0209, 0.5702, 0.1822], ["O", "1a", 0.0466, 0.8168, 0.0769], ["O", "1a", 0.0993, 0.3212, 0.2695], ["O", "1a", 0.1065, 0.1795, 0.6578], ["O", "1a", 0.1869, 0.6298, 0.6147], ["O", "1a", 0.2425, 0.0234, 0.9469], ["O", "1a", 0.2435, 0.9733, 0.404], ["O", "1a", 0.341, 0.4227, 0.5277], ["O", "1a", 0.3818, 0.7919, 0.9733], ["O", "1a", 0.4107, 0.1619, 0.7634], ["O", "1a", 0.413, 0.6955, 0.4388], ["O", "1a", 0.4832, 0.4222, 0.1151], ["O", "1a", 0.5037, 0.5511, 0.8774], ["O", "1a", 0.5649, 0.8143, 0.22], ["O", "1a", 0.5842, 0.2983, 0.5586], ["O", "1a", 0.6029, 0.1729, 0.9955], ["O", "1a", 0.6736, 0.5811, 0.4712], ["O", "1a", 0.7477, 0.9478, 0.0345], ["O", "1a", 0.7509, 0.0222, 0.5772], ["O", "1a", 0.8025, 0.3402, 0.3745], ["O", "1a", 0.8793, 0.7972, 0.3068], ["O", "1a", 0.9036, 0.6543, 0.7176], ["O", "1a", 0.9529, 0.16, 0.8976], ["O", "1a", 0.9918, 0.4229, 0.806]], "relaxed_in": "r²SCAN+U (U = 2.4 eV on Ni and 1.4 eV on Ti)", "starting_structure": "a calculated one from the Materials Project"}, "values": {"magnetic_order": "ferrimagnetic", "kind_of_order_is_decided_in_this_method": true, "net_moment_μB_per_formula_unit": 0.0, "site_moments_μB": {"Cu1": 0.74, "Cu2": 0.72, "Ni": -1.72, "O2": 0.05, "O6": 0.05, "O11": 0.05, "O19": 0.05, "O15": 0.05, "O7": 0.05}, "list_of_orders_from_another_structure_or_filling": [{"order": "spins opposed in none of the Cu1–Ni pairs at 2.84 Å, none of the Cu2–Ni pairs at 4.95 Å and all of the Cu1–Cu2 pairs at 5.82 Å", "energy_meV_per_magnetic_atom": -3.7}, {"order": "the ground state's order (spins opposed in all of the Cu1–Ni pairs at 2.84 Å, all of the Cu2–Ni pairs at 4.95 Å and none of the Cu1–Cu2 pairs at 5.82 Å)", "energy_meV_per_magnetic_atom": -3.1}, {"order": "spins opposed in all of the Cu1–Ni pairs at 2.84 Å, none of the Cu2–Ni pairs at 4.95 Å and all of the Cu1–Cu2 pairs at 5.82 Å", "energy_meV_per_magnetic_atom": -2.3}, {"order": "parallel spins", "energy_meV_per_magnetic_atom": 0}]}, "ground_state": {"method": "r²SCAN+U", "program": "dft", "energy_above_hull_meV_per_atom": 43}, "notes_on_the_results": {"notes": ["By their coarse meshes of k-points, the list's energies can be several meV off.", "The runs in the list of orders had another structure, spin state or filling of the orbitals than the ground state, so their energies don't measure the coupling of its spins.", "The crystal's relaxation began in space group R3 with 36 atoms in the primitive cell, and didn't keep that symmetry.", "Spins are opposed in all of the Cu1–Ni pairs at 2.84 Å.", "No state is clearly lower than this one, of those found from 27 collinear starts. The list's distances and energies, per Cu or Ni atom, are from rougher runs with fewer k-points, on one structure close to the final one. With the two compared states relaxed and with the full k-points, this state lies 3.0 meV per Cu or Ni atom below parallel spins. The list leaves out further states, from −1.0 up.", "The starting structure's symmetry leaves electrons in a partly filled degenerate level, so strains that split it were tried too, and led to this state.", "Parallel spins gain 171 meV per Cu or Ni atom on leaving the crystal's symmetry, under which the electrons share a degenerate level's orbitals equally. That comes from filling some of those orbitals rather than others, together with the distortion, and mostly from the filling if the atoms hardly move. The comparison of the orders allows for it.", "The crystal has moments on Cu, which has no U, and in our tests on such compounds the gap in r²SCAN+U was typically a third of HSE06's."]}}